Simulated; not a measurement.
{"film": "amorphous In–Mg oxide (In:Mg = 5:1)", "defect": "one added H", "series": "Added H atoms in amorphous In–Mg oxide (In:Mg = 5:1), from site to site", "method": "Plane-wave PAW DFT in our DFT code, at the one k-point (¼, ¼, ¼) and at the film's own fixed lattice. r²SCAN found the structures, with the middle of a smooth cutoff at 330 eV in the searches and then at 540 eV. HSE06, DD-PBE0 and HISS are single points at those structures, at 510 eV. DD-PBE0 has 1/ε∞ = 0.254 of exact exchange, by the film's calculated ε∞, and HISS is a double range-separated hybrid. An even number of electrons was relaxed without spin, and then tested for a lower magnetic state in r²SCAN, but in the hybrids only at saddles with a narrow gap. \"HSE06, relaxed\" is no single point, but has each structure converged again in HSE06. At each charge DFT relaxed starting structures about the site, and for a full shell that stayed there a learned potential proposed more. The lowest form at the site was taken, which needn't be the lowest in the cell. Where hops were searched, it then settled, step by step, into any lower minimum that it reaches with its electrons kept, either over less than 0.2 eV or, if that minimum is no hop away, by a way no higher than its lowest hop. Values are for the settled form unless they say otherwise. H was searched throughout one sphere, of radius 3.5 Å about an O, so its forms lie at different places. At +1 it's a hydroxyl. At −1 it was searched as H⁻ on metal, and separately as a hydroxyl beside two electrons that metals trap within 4.2 Å of the H, and a level takes the lower of those in each method unless it says otherwise. That second search mostly began by drawing two metals together as the O between them made way, or by making room for a lone pair on any Sn, Sb or Ge. It had no learned potential, hops or settling, so how fast its form arises is unknown, and charge 0 wasn't started from it. A formation energy has the Fermi level at the conduction edge, counts O from ½O₂ and H from ½H₂ at rest, and has Kumagai and Oba's correction for a charge's images. A level (q/q′) is the Fermi level at which those charges tie. Levels are counted from the same method's conduction edge in the perfect cell, with its atoms at rest, so a negative one is in the gap and a positive one in the band. That edge is at Γ, from a 2×2×2 mesh. Electrons that spread over more than a quarter of the atoms are the band's, and give no value. Atoms' shares and charges, lengths and harmonic wavenumbers are r²SCAN's. A free energy adds the ideal gas and three modes for each atom that comes or goes, and no other change in the film's vibrations or edges. To see whether the glass itself had relaxed, each full shell's form was undone, with any missing O put back in the best of up to 25 holes. A form one hop away wasn't, and may include such a gain. It's the end of one of the lowest few hops, and others may end lower. A metal counts as bonded to O and to H within 2.65 and 2.45 Å for In and 2.65 and 2.45 Å for Mg. A bond to O is broken or made if it passes that by 0.15 Å on both sides. Coordinates are in Å from the O, the vacant site, the H or the middle of two H.", "film's_making": "The film is modelled by 6 cubic and periodic cells of 145 atoms, with no surface and no hydrogen of their own. They're fully oxidised (In at +3, Mg at +2), so no cation dopes them, and they have no carriers. A learned potential cooled each from a melt, at 30 K/ps from 1,900 to 700 K, at no pressure. Its cations began mixed at random, and cells so small can't show whether they would separate. 2 more of this film's cells were dropped for beginning to crystallise. r²SCAN relaxed the cells to zero pressure, though a cube keeps a shear stress, mostly of 1 to 2 GPa, and aged them: it put a vacancy (neutral, and +2) or a proton at each O, or a hydride beside each metal atom, relaxed, undid that and relaxed again, and kept forms that were over 0.04 eV lower with no O–O or metal–metal bond. A wider search can still find lower ones. A sputtered or ALD film isn't made so, and its structure may differ.", "known_errors": "A random sample of defects was repeated, across some tens of amorphous oxides of In or Sn with various other cations. At the same structures, 34 r²SCAN levels differed in VASP by 0.03 eV, and 70 formation energies by 0.05 (root mean squares; 2 and 4% of the gap). From each method's conduction edge, 136 levels lay on average 0.53 eV higher in r²SCAN than in the RPA with G₀W₀'s edge, and 0.38 higher in HSE06 (20 and 14% of G₀W₀'s gap). DD-PBE0's and HISS's differed from the RPA's by 2 and 4% of it (root mean squares), though their gaps are 19 and 23% wider. None of those was a one-electron level, or that of a hydroxyl's own search. At 16 sites in ten oxides with other cations than In, Ga and Zn, about 50% more starts were added to r²SCAN's search for a hydroxyl at −1. Fourteen kept their energy within 0.05 eV. One came out 0.09 eV higher, and one 0.74 lower, which lowers its level by about a third of r²SCAN's gap. The following tests are of the same methods in amorphous In–Ga–Zn oxides. At 34 sites r²SCAN's search was repeated with twice the effort and another seed. Of their 60 forms, 49 kept their energy within 0.05 eV. Seven came out lower, by up to 0.4 eV (about 30% of r²SCAN's gap), and four higher, by up to 0.75. Forms in five compositions were relaxed again in cells eight times as large, in r²SCAN at the lower cutoff and with no new search. Some bare vacancies then gave their electrons to the band, and fell by 0.4 to 1.5 eV (30% of r²SCAN's gap or more), so the small cell can hold forms that a film wouldn't. They were all three neutral ones whose filled level lay within 0.3 eV of the conduction edge, three of 13 from there to 0.7, and seven of nine at +1 within 0.6, but none of 13 deeper forms. With electrons kept at the defect, 39 levels moved by 0.05 eV (root mean square; 4% of that gap), and 81 formation energies by 0.06, but 20 others, in which more than five atoms move over 0.5 Å, by 0.18 (15%). Those tests were made before the hydroxyl was searched at −1. With about twice the starts its energy stayed within 0.05 eV at 17 of 24 sites, fell at six, by up to 0.3 eV (about 25% of r²SCAN's gap), and rose at one, by 0.4. A site then also starts from the whole cell's other minima, which lowered about one in eight, by a median of 0.3 eV and up to 1.2. Others may be missed by as much. In cells eight times as large, 20 forms with two electrons trapped beside one H were relaxed again too. Five of the nine whose filled level lay over r²SCAN's conduction edge or within 0.3 eV of it gave them to the band, but none of 11 deeper ones. With their electrons kept, their levels moved by 0.05 eV (root mean square; 3% of r²SCAN's gap). With the hydroxyl, 13 r²SCAN levels differed in VASP by 0.02 eV (2% of the gap), and 11 lay on average 0.57 eV over the RPA's, HSE06's 0.36 over, DD-PBE0's 0.04 under and HISS's 0.06 over (19, 12, 1 and 2% of G₀W₀'s gap). The correction for images puts its whole charge at the H, which by a model of two point charges lowers its level by about 0.02 eV.", "lab_check": "Nothing that this method gives for defects in this film has been checked against measurements. Against six measured amorphous oxides with Sn or Mg, HSE06's gaps were on average 31% too narrow, and HISS's and DD-PBE0's 12 and 15% off (root mean squares). What follows is of the same method in oxides of In, Ga and Zn alone. We found no measured thermodynamic level or formation energy of this defect in an amorphous film, so those and their trends with composition are unchecked. r²SCAN and HSE06 make H a shallow donor in crystalline ZnO, In₂O₃ and β-Ga₂O₃, as H or muonium is observed to be, while DD-PBE0 and HISS put its (+1/−1) level 0.3 eV under β-Ga₂O₃'s conduction edge. In dense amorphous InGaZnO₄ each method makes the lowest H⁺ stabler than the lowest H⁻ up to the conduction edge, in all eight cells, and in HSE06 no neutral atom was stable at any of 58 sites, as measured carriers and muons imply. A hydroxyl beside two trapped electrons, which was searched after that check, is stabler than the cell's lowest H⁺ at the edge in one of them in DD-PBE0 and HISS, and in none in r²SCAN or HSE06. With no bar set, H⁻'s filled level there (at the 50 or so sites where it stood out from the valence band) was on average 27% shallower in HSE06 than a measured state that grows with H but may be OH's, and 3 to 6% deeper in HISS and DD-PBE0. Five of hydrogen's harmonic wavenumbers in crystalline ZnO and In₂O₃ were 5.3% from measured ones in r²SCAN (root mean square, with the stretches' anharmonicity taken out), which just misses our bar of 5%. HSE06's gap of amorphous InGaZnO₄ is 21% under measured ones, and DD-PBE0's and HISS's are 8 to 9% over.", "cell": {"atoms": "In50 Mg10 O85", "side_Å": 12.32, "film's_density_g/cm³": 6.47}, "site": "cell 5, site 129, an O that was chosen at random, apart from its cell's others", "cell's_gap_eV": {"r²SCAN": 1.3, "HSE06": 2.19, "DD-PBE0": 2.91, "HISS": 3.08, "HSE06, relaxed": 2.23}, "calculated_static_permittivity_in_the_correction": 14.6, "charges": [{"charge": "+1", "starting_structures": "57, of which 14 went to another place or bonding", "hydrogen_is": "a hydroxyl", "hydrogen": [{"nearest_O_Å": 1.035, "next_O_Å": 1.42, "between_those_O_Å": 2.45, "nearest_O's_metals": "In at 2.13 Å (6 O), In at 2.14 Å (6 O), In at 2.30 Å (6 O)", "Bader_charge_e": 0.63}], "from_the_chosen_site_Å": 3.53, "film's_change": {"furthest_move": "O by 0.81 Å", "move_over_0.5_Å": "2 O", "bonds_broken": "3 In–O and 2 Mg–O", "bonds_made": "2 In–O"}, "atoms_within_3.5_Å_xyz": "H 0.00 0.00 0.00; O 0.89 -0.09 -0.51; O -1.33 0.10 0.50; In -1.72 -0.22 -1.58; In 1.79 1.76 0.09; In -1.56 -1.83 1.17; O -1.03 -2.25 -1.04; In 2.11 -1.79 0.43; In -1.51 2.03 1.33; O 2.44 -0.01 1.50; O 0.66 2.24 1.75; In 1.58 -0.02 -2.53; O -1.23 2.64 -0.78; O 0.50 -2.54 1.66; O -0.47 0.46 -3.09; O 1.61 2.10 -2.04; O 2.12 -2.03 -1.81", "H's_wavenumbers_cm⁻¹": [2309, 1255, 1148], "formation_energy_eV": {"r²SCAN": -0.99, "HSE06": -1.04, "DD-PBE0": -0.73, "HISS": -0.86, "HSE06, relaxed": -1.01}, "of_which_the_images'_correction_in_r²SCAN_eV": 0.11}, {"charge": "0", "searched_without": "any start from the hydroxyl beside trapped electrons, which with one electron may be a form too, and the lowest", "starting_structures": "2, of which 1 trapped their charge elsewhere in the film and 1 gave electrons to the conduction band", "no_form": "r²SCAN found none here, and the hybrids weren't tried."}, {"charge": "−1", "searched_as": "H⁻ on metal", "starting_structures": "45, of which 2 went to another place or bonding and 22 gave electrons to the conduction band", "hydrogen_is": "H on metal", "hydrogen": [{"nearest_O_Å": 2.61, "its_metals": "In at 1.81 Å (4 O), In at 1.88 Å (5 O)", "Bader_charge_e": -0.44}], "from_the_chosen_site_Å": 2.86, "film's_change": {"furthest_move": "O by 1.82 Å", "move_over_0.5_Å": "5 O and 1 In", "bonds_broken": "5 In–O and 2 Mg–O", "bonds_made": "2 In–O and 2 Mg–O"}, "atoms_within_3.5_Å_xyz": "H 0.00 0.00 0.00; In 1.02 -0.90 -1.19; In -1.27 1.07 0.88; O 1.56 -1.94 0.80; O -0.85 -0.51 2.44; O 0.18 0.63 -2.56; In 1.28 -0.41 2.34; O 2.50 0.73 1.07; O -2.82 -0.39 0.62; O 0.19 2.55 1.40; O -1.81 2.17 -0.93; In 0.07 2.56 -1.90; O 0.53 -2.78 -2.00; O -1.52 -3.11 0.27", "H's_wavenumbers_cm⁻¹": [1796, 756, 431], "highest_filled_Kohn–Sham_level_with_over_8%_on_H,_where_near_or_over_the_valence_edge_eV": {"r²SCAN": -1.24, "HSE06": -2.07, "DD-PBE0": -2.79, "HISS": -2.94}, "formation_energy_eV": {"r²SCAN": 1.5, "HSE06": 1.43, "DD-PBE0": 1.11, "HISS": 1.09}, "of_which_the_images'_correction_in_r²SCAN_eV": 0.07}, {"charge": "−1", "searched_as": "a hydroxyl beside two trapped electrons", "starting_structures": "96, of which 67 gave electrons to the conduction band, 5 went to another place or bonding and 5 trapped their charge elsewhere in the film", "hydrogen_is": "a hydroxyl", "hydrogen": [{"nearest_O_Å": 0.969, "next_O_Å": 2.09, "between_those_O_Å": 2.7, "nearest_O's_metals": "In at 2.17 Å (5 O), In at 2.43 Å (7 O), In at 2.44 Å (6 O)", "Bader_charge_e": 0.56}], "trapped_electrons": {"of_the_highest_filled_level": "In with 3 O has 17% (and gains 0.57 e), In with 4 O has 17% (and gains 0.60 e)", "closest_of_those_metals": "In–In at 2.80 Å, against 3.84 in the perfect film"}, "from_the_chosen_site_Å": 2.39, "film's_change": {"furthest_move": "O by 2.59 Å", "move_over_0.5_Å": "4 O and 3 In", "bonds_broken": "5 In–O and 1 Mg–O", "bonds_made": "4 In–O and 1 Mg–O"}, "atoms_within_3.5_Å_xyz": "H 0.00 0.00 0.00; O -0.92 -0.20 0.25; O 0.78 1.89 0.44; O 2.15 -0.08 -0.80; In -1.46 2.09 -0.35; In 2.19 0.25 1.40; In -2.06 -1.20 -1.30; O 0.70 -0.59 2.67; In -1.17 0.42 2.60; In 1.27 -1.73 -1.93; In 1.63 2.01 -1.46; In -0.01 -2.46 1.94; O -0.59 -2.66 -1.59; O 1.25 -2.92 0.21; O -2.50 0.72 -1.88; O -1.79 2.15 1.71; O 0.34 -0.27 -3.27; O -0.42 2.57 -2.10", "H's_wavenumbers_cm⁻¹": [3651, 866, 664], "trapped_electrons'_Kohn–Sham_level_eV": {"r²SCAN": -0.8, "HSE06": -1.41, "DD-PBE0": -2.1, "HISS": -2.04, "HSE06, relaxed": -1.48}, "formation_energy_eV": {"r²SCAN": 0.94, "HSE06": 0.75, "DD-PBE0": 0.43, "HISS": 0.49, "HSE06, relaxed": 0.68}, "of_which_the_images'_correction_in_r²SCAN_eV": 0.03, "relaxed_at_+1,_in_r²SCAN_at_the_lower_cutoff": {"over_the_form_given_at_+1_eV": 1.31, "film's_furthest_atom_from_its_first_place_Å": 1.44}}], "level_(+1/−1)_from_the_conduction_edge_eV": {"r²SCAN": 0.96, "HSE06": 0.9, "DD-PBE0": 0.58, "HISS": 0.67, "HSE06, relaxed": 0.84}, "that_level_with_each_form_at_−1_eV": {"searched as H⁻ on metal": {"r²SCAN": 1.25, "HSE06": 1.23, "DD-PBE0": 0.92, "HISS": 0.97}, "searched as a hydroxyl beside two trapped electrons": {"r²SCAN": 0.96, "HSE06": 0.9, "DD-PBE0": 0.58, "HISS": 0.67, "HSE06, relaxed": 0.84}}, "stable_charge_at_the_conduction_edge,_before_any_hop": {"r²SCAN": "+1", "HSE06": "+1", "DD-PBE0": "+1", "HISS": "+1", "HSE06, relaxed": "+1"}, "those_methods_agree_on_it": true, "notes": ["At charge +1, it settled outside the places or the bonding that were searched, and the values are for where it went.", "In the first form at −1, relaxing in HSE06 led to another structure, with a move of 1.0 Å, so that has no value.", "In the first form at −1, the film doesn't go back once the defect is undone, but in r²SCAN stays 0.62 eV over where it began.", "In the second form at −1, the film doesn't go back once the defect is undone, but in r²SCAN stays 1.07 eV over where it began."], "note_on_the_runs": "A run of rough relaxations has up to four, with the time of all and the steps of the longest.", "run_times": ["rough r²SCAN relaxations of a search, in our DFT code, 61 runs (145 to 146 atoms): 52 to 1,386 s each on 4 vCPUs (AMD EPYC, Intel Xeon).", "relaxations with a learned potential, and not DFT, 2 runs (146 atoms): 6 to 7 s each on one shared H100.", "r²SCAN relaxation and single point, in our DFT code, 7 runs (145 to 146 atoms): 126 to 251 s each on 8 vCPUs (AMD EPYC, Intel Xeon).", "single points in HSE06, DD-PBE0, HISS, with the search for lower states, in our DFT code, 4 runs (145 to 146 atoms): 38 to 66 s each on one H100.", "HSE06 relaxation and single point, in our DFT code, 4 runs (145 to 146 atoms): 20 to 27 s each on one H100.", "r²SCAN force constants by finite differences, in our DFT code, 3 runs (146 atoms): 148 to 537 s each on 8 vCPUs (AMD EPYC, Intel Xeon).", "the molecule H₂ in each method, in our DFT code (2 atoms): 42 s on one H200.", "single points in r²SCAN, HSE06, DD-PBE0, HISS, with the search for lower states, in our DFT code (145 atoms): 109 s on one H100.", "single points in HSE06, with the search for lower states, in our DFT code (145 atoms): 37 s on one H100."]}